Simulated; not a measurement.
{"formula": "MnCrSe4", "space_group": "P2/m", "property": "magnetic ground state among collinear orders", "method": {"name": "r²SCAN+rVV10", "program": "dft", "known_error": "On metals of V to Ni other than oxides and halides in our tests, it told rightly whether a magnet has a net moment or is an antiferromagnet in 82 of 96, made strong magnets' net moments 14% too large on average, and gave moments to 13 of 22 that have no magnetic order. Its competing phases and elements may have used one too. Put on one zero, their energies agreed within 0.13 meV per atom in nine of ten, but about one magnetic run in fifty ended in another state."}, "notes": ["The moments are spins alone, and a site's is that within a sphere whose radius is about 0.4 of its atom's shortest bond.", "A label such as Se1 counts that element's sites, in the structure's order.", "The polarisation is averaged over about 0.1 eV.", "Moments that are too large can reverse the polarisation's sign, as they do in iron.", "In our tests, without rVV10, r²SCAN made most magnetic metals' net moments too large, a few by over half. A weak moment can be several times too large, and even a large one may not be real.", "Without a U, r²SCAN+rVV10 can turn an insulating sulfide or selenide with moments into a metal, as r²SCAN did GaV₄S₈ in our tests, though most such metals had no gap in HSE06 either."], "caution": "Some of these results are doubtful; see the notes after them.", "values": {"magnetic_order": "ferromagnetic", "kind_of_order_is_decided_in_this_method": true, "net_moment_μB_per_formula_unit": 5.3, "magnetisation_T": 0.5, "site_moments_μB": {"Mn": 3.26, "Cr": 2.72, "Se1": -0.21, "Se2": -0.2}, "spin_polarisation_at_fermi_level_percent": 47, "list_of_orders": [{"order": "parallel spins", "energy_meV_per_magnetic_atom": 0}, {"order": "spins opposed in none of the Cr–Mn pairs at 3.54 Å, none of the Cr–Cr pairs at 3.55 Å and half of the Mn–Mn pairs at 5.66 Å", "energy_meV_per_magnetic_atom": 8.2}, {"order": "spins opposed in none of the Cr–Mn pairs at 3.54 Å, none of the Cr–Cr pairs at 3.55 Å and all of the Mn–Mn pairs at 5.66 Å", "energy_meV_per_magnetic_atom": 23}, {"order": "spins opposed in all of the Cr–Mn pairs at 3.54 Å, none of the Cr–Cr pairs at 3.55 Å and all of the Mn–Mn pairs at 5.66 Å", "energy_meV_per_magnetic_atom": 111}, {"order": "Cr opposed to Mn (spins opposed in all of the Cr–Mn pairs at 3.54 Å, none of the Cr–Cr pairs at 3.55 Å and none of the Mn–Mn pairs at 5.66 Å)", "energy_meV_per_magnetic_atom": 111}]}, "structure": {"cell": {"a": 5.651, "b": 3.551, "c": 6.134, "beta": 90.24}, "sites": [["Mn", "1a", 0, 0, 0], ["Cr", "1f", 0, 0.5, 0.5], ["Se", "2m", 0.2512, 0, 0.3331], ["Se", "2n", 0.247, 0.5, 0.8366]], "relaxed_in": "r²SCAN+rVV10", "starting_structure": "a calculated one from the Alexandria database"}, "ground_state": {"method": "r²SCAN+rVV10", "program": "dft", "energy_above_hull_meV_per_atom": 1}, "notes_on_the_results": {"notes": ["By their coarse meshes of k-points, the list's energies can be several meV off.", "This is the lowest state found from 13 collinear starts. The list's distances and energies, per Mn or Cr atom, are from rougher runs with fewer k-points, on the structure relaxed from parallel spins. With the two compared states relaxed and with the full k-points, the best other state lies 8.1 meV per Mn or Cr atom higher. The list leaves out further states, from +57 up."]}}